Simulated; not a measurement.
{"formula": "Ba4Gd2Cd3S10", "space_group": "Cmc2_1", "property": "Bader charges", "method": {"name": "r²SCAN+rVV10, with Bader's analysis of the density", "program": "our DFT code", "known_error": "In our tests on over 100 crystals, our DFT code's and VASP's mean charges of an element differed by 0.01 e in the median, and by about 0.3 e at most, in perchlorates, where our DFT code's match a calculation with all the electrons."}, "notes": ["Sites are numbered by element in the order of the structure's list, and are given only where an element's atoms differ by 0.05 e or more.", "A Bader charge is not an oxidation state: in a salt it's usually smaller, and in an alloy it also counts how the atoms share the space.", "Our own script averages the atoms' charges, and gives any maximum of the density on a bond between two like atoms of a non-metal or metalloid to those atoms.", "The remaining notes are on the crystal's structure and ground state.", "The gap in r²SCAN+rVV10 is typically 20 to 30% too narrow, by our tests.", "r²SCAN+rVV10 can choose the wrong magnetic order, or give one to a crystal that really has none."], "caution": "The crystal's structure or ground state is in some doubt; see the notes after the results.", "values": {"mean_charges_e": {"Ba": 1.49, "Gd": 1.93, "Cd": 0.88, "S": -1.25}, "charges_of_unlike_sites_e": {"S1": -1.35, "S2": -1.38, "S3": -1.15, "S4": -1.18, "S5": -1.06, "S6": -1.19, "S7": -1.22, "S8": -1.32, "S9": -1.3, "S10": -1.32}, "mean_basin_volumes_Å3": {"Ba": 26.2, "Gd": 16.8, "Cd": 19.1, "S": 30.2}}, "structure": {"cell": {"a": 4.17, "b": 17.93, "c": 26.639}, "sites": [["Ba", "4a", 0, 0.0757, 0], ["Ba", "4a", 0, 0.0971, 0.1822], ["Ba", "4a", 0, 0.3369, 0.9538], ["Ba", "4a", 0, 0.3397, 0.2349], ["Gd", "4a", 0, 0.004, 0.3432], ["Gd", "4a", 0, 0.4196, 0.0974], ["Cd", "4a", 0, 0.2813, 0.5748], ["Cd", "4a", 0, 0.3369, 0.8052], ["Cd", "4a", 0, 0.3435, 0.3874], ["S", "4a", 0, 0.076, 0.6653], ["S", "4a", 0, 0.0917, 0.5272], ["S", "4a", 0, 0.1523, 0.8332], ["S", "4a", 0, 0.1578, 0.3617], ["S", "4a", 0, 0.2662, 0.1116], ["S", "4a", 0, 0.2865, 0.7207], ["S", "4a", 0, 0.2926, 0.4752], ["S", "4a", 0, 0.4265, 0.5902], ["S", "4a", 0, 0.4819, 0.7758], ["S", "4a", 0, 0.4888, 0.4145]], "relaxed_in": "r²SCAN+rVV10", "starting_structure": "a calculated one from the Materials Project"}, "ground_state": {"method": "r²SCAN+rVV10", "program": "our DFT code", "energy_above_hull_meV_per_atom": 7, "magnetic_order": "antiferromagnetic", "kind_of_order_is_decided_in_this_method": false}, "notes_on_the_results": {"notes": ["The remaining notes are on the crystal's structure and ground state.", "The magnetic order is undecided, since the lowest states are too close to rank with confidence."]}, "run_times": {"this_property": ["Our DFT code, r²SCAN+rVV10 single point with Bader charges (76 atoms, 24 k-points, spin-polarised): 23 min on 16 vCPUs (AMD EPYC)."]}}